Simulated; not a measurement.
{"formula": "AlB2", "space_group": "P6/mmm", "property": "phonon spectrum", "method": {"name": "harmonic phonons by finite displacements in r²SCAN", "program": "The DFT code for the forces and phonopy 4.13 for the interpolation, with our own scripts for the force constants and sums", "known_error": "In our tests on crystals that r²SCAN makes metals without moments, the entropy at 298 K was typically 2% from the measured one and at worst 13% too low (13 crystals), the highest optical frequency at Γ, without any longitudinal shift, typically 4% and at worst 14% (14), and the zone's boundary wasn't tested."}, "notes": ["The force constants are from frozen waves at 12 distinct wavevectors, on a superlattice that is at least 11 Å across.", "The electrons are smeared by 0.15 eV, which weakens any anomaly that comes from the Fermi surface.", "The sums over the modes are given whether or not the crystal survives to each temperature, and leave out anharmonicity, thermal expansion and the electrons' part.", "The k-points can move a metal's low modes far: in our tests a denser mesh raised one by half in one metal, and made a large imaginary one real in another.", "An instability that the Fermi surface causes between the calculated wavevectors could be missed, as could a weak one to a uniform strain.", "The Debye temperature is that of a Debye spectrum with the same mean frequency, and can lie far from the usual one, which rests on the sound waves.", "The dispersion's lines are in the reciprocal axes of the conventional cell, and run from Γ up to the wave that doubles the primitive cell. A point with * is interpolated, which is least sure for the lowest branches, and can make a real mode imaginary."], "values": {"has_imaginary_modes": false, "highest_frequency_cm-1": 1017, "optical_frequencies_at_gamma_cm-1": [300, 300, 424, 503, 993, 993], "frequencies_at_zone_boundary_cm-1": {"A": [172, 172, 189, 189, 433, 467, 537, 1017, 1017], "M": [200, 209, 336, 382, 401, 464, 839, 841, 913], "L": [242, 265, 303, 378, 495, 505, 827, 842, 922]}, "dispersion_cm-1": {"(ζ, 0, 0)": {"ζ = 0": [0, 0, 0, 300, 300, 424, 503, 993, 993], "ζ = 1/8*": [61, 118, 176, 320, 376, 424, 494, 973, 994], "ζ = 1/4": [136, 180, 266, 370, 426, 467, 555, 933, 979], "ζ = 3/8*": [189, 202, 319, 389, 408, 462, 718, 913, 927], "ζ = 1/2": [200, 209, 336, 382, 401, 464, 839, 841, 913]}, "(ζ, ζ, 0)": {"ζ = 0": [0, 0, 0, 300, 300, 424, 503, 993, 993], "ζ = 1/6*": [161, 209, 276, 432, 445, 453, 565, 929, 960], "ζ = 1/4": [225, 250, 306, 392, 424, 591, 669, 870, 926], "ζ = 1/3*": [258, 288, 288, 385, 385, 689, 743, 743, 933], "ζ = 1/2": [200, 209, 336, 382, 401, 464, 839, 841, 913]}, "(0, 0, ζ)": {"ζ = 0": [0, 0, 0, 300, 300, 424, 503, 993, 993], "ζ = 1/8*": [44, 44, 148, 292, 292, 440, 498, 995, 995], "ζ = 1/4": [87, 87, 267, 267, 280, 469, 501, 1003, 1003], "ζ = 3/8*": [132, 132, 229, 229, 381, 479, 523, 1012, 1012], "ζ = 1/2": [172, 172, 189, 189, 433, 467, 537, 1017, 1017]}}, "density_of_states": {"bin_width_cm-1": 100, "percent_of_modes": [0, 5, 23, 11, 24, 6, 4, 4, 5, 17, 0]}, "mean_frequency_cm-1": 508, "mean_frequency_by_element_cm-1": {"Al": 263, "B": 631}, "debye_temperature_of_the_mean_frequency_K": 975, "widest_gap_cm-1": 0, "zero_point_energy_meV_per_atom": 94.5, "vibrational_free_energy_meV_per_atom": {"50 K": 95, "100 K": 94, "200 K": 90, "298 K": 80, "600 K": 21, "1000 K": -110}, "vibrational_entropy_J_per_K_mol_atoms": {"50 K": 0.2, "100 K": 1.5, "200 K": 6.7, "298 K": 12.0, "600 K": 25.3, "1000 K": 36.9}, "isochoric_heat_capacity_J_per_K_mol_atoms": {"50 K": 0.6, "100 K": 4.0, "200 K": 11.1, "298 K": 15.7, "600 K": 21.6, "1000 K": 23.6}, "isochoric_specific_heat_at_298_K_J_per_g_K": 0.97, "mean_on_site_force_constant_N_per_m": {"Al": 119, "B": 289}, "rms_displacement_along_one_axis_at_298_K_Å": {"Al": 0.074, "B": 0.065}, "rms_displacement_along_one_axis_at_0_K_Å": {"Al": 0.051, "B": 0.054}, "rms_displacement_by_axis_at_298_K_Å": {"Al": {"c": 0.07, "perpendicular to c": 0.076}, "B": {"c": 0.076, "perpendicular to c": 0.06}}}, "measured": ["The measured highest Raman-active phonon that isn't an LO mode is 980 cm⁻¹, by Raman scattering (quoted by Blumberg et al., arXiv:0710.2801, 2007).", "A measured frequency includes anharmonicity, which a harmonic one leaves out, and a mode that the measurement doesn't see can lie higher.", "Measured: heat capacity 43.64 J/(mol K) (AlB2 type).", "Measured: highest zone-centre phonon 980 cm⁻¹ (hexagonal AlB2-type, Raman scattering).", "Measured: standard entropy 34.73 J/(mol K) (298.15 K)."], "structure": {"cell": {"a": 2.993, "c": 3.269}, "sites": [["Al", "1a", 0, 0, 0], ["B", "2d", "1/3", "2/3", 0.5]], "relaxed_in": "r²SCAN", "starting_structure": "a calculated one from the Materials Project"}, "ground_state": {"method": "r²SCAN", "program": "dft", "energy_above_hull_meV_per_atom": 18, "magnetic_order": "none"}, "notes_on_the_results": {"notes": ["The zone's boundary is listed only where a wave doubles the cell. The softest mode there has 100% of its kinetic energy on Al, and moves the atoms mostly perpendicular to c. Al moves furthest.", "The spectrum has no gap wider than 6 cm⁻¹."]}, "run_times": {"this_property": ["r²SCAN single point (3 atoms, 20×20×20 k-mesh): 8 s on 4 vCPUs (AMD EPYC).", "r²SCAN single point, 26 runs: from 10 s (6 atoms, 4,000 k-points) to 37 s (12 atoms, 2,000 k-points) on 16 vCPUs (AMD EPYC), summing to 8.6 min.", "phonopy, phonon spectrum and thermal properties from given force constants (3 atoms): 2 s on 4 vCPUs (AMD EPYC).", "phonopy, phonon density of states from given force constants (3 atoms): 2 s on 4 vCPUs (AMD EPYC).", "phonopy, phonon dispersion from given force constants (3 atoms): 2 s on 4 vCPUs (AMD EPYC).", "Together these used 2.3 vCPU-hours."]}}